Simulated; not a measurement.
{"formula": "MgCdZn2Se4", "space_group": "I-42m", "property": "doping limits", "method": {"name": "r²SCAN+rVV10 supercells of the charged native defects, at one k-point, corrected for their size, and set against HSE06's band edges", "program": "VASP 6.6.1, with our DFT code for the band edges and the permittivity, and pydefect 0.10.1 for the correction", "known_error": "Where two crystals' limits differed by 0.75 eV or more, the one with the lower value had reached the higher measured carrier density in 26 of 26 p-type pairs, mostly against three oxides, and 36 of 47 n-type ones, and in wide gaps the limits can be too hopeful by 0.7 eV or more."}, "notes": ["A limit is the Fermi level at which the first of these native defects costs nothing, and says nothing of whether a dopant dissolves or is shallow.", "The remaining notes are on the crystal's structure and ground state.", "The gap in r²SCAN+rVV10 is typically 20 to 30% too narrow, by our tests."], "structure": {"cell": {"a": 5.795, "c": 11.774}, "sites": [["Mg", "2a", 0, 0, 0], ["Cd", "2b", 0, 0, 0.5], ["Zn", "4d", 0, 0.5, 0.25], ["Se", "8i", 0.2438, 0.2438, 0.1343]], "relaxed_in": "r²SCAN+rVV10", "starting_structure": "a calculated one from the Alexandria database"}, "values": {"host_band_gap_eV": 2.43, "p_type_limit_above_valence_band_eV": -0.1, "n_type_limit_below_conduction_band_eV": -0.21, "growth_for_these_limits": "the best for each doping"}, "ground_state": {"method": "r²SCAN+rVV10", "program": "our DFT code", "energy_above_hull_meV_per_atom": 22, "magnetic_order": "none"}, "notes_on_the_results": {"notes": ["The limits are from vacancies of Mg, Cd, Zn and Se; interstitial Mg, Cd, Zn and Se; the antisites Se on Mg, Se on Cd, Se on Zn, Mg on Se, Cd on Se and Zn on Se. Net charges are in brackets, with any spin. With its electrons paired, each is taken at its usual charges, or, if it has none, at growing charges of both signs, up to one that is too great for it, and beyond 4 only as far as its ions' full charges lead. Unpaired electrons are tried where one of those states has a level for them. A listed state needn't be the defect's stable one anywhere in the gap, and at a high charge may include carriers that the host traps beside it. The supercell has 48 atoms, and its images lie 10.9 Å apart. There, at one mean-value k-point, away from Γ, VASP relaxed 77 defect structures with PBEsol, and then, with r²SCAN+rVV10, each defect's best at each charge that it held. A relaxation stops, often at its first step in the second functional, once it is predicted to gain under 4 meV more in the first or 8 meV in the second, and that gain is counted. One that runs out of steps may have up to 50 meV left. The size correction (after Kumagai and Oba) uses a static permittivity of 8.7 to 8.8 by axis.", "Aligned by the mean electrostatic potential, HSE06's valence-band top lies 0.32 eV below r²SCAN+rVV10's, and its conduction-band bottom 0.21 eV above r²SCAN+rVV10's, whose gap is 1.90 eV with the supercell's settings. The chemical potentials are bounded by the crystal's competing phases, calculated in our DFT code with r²SCAN+rVV10 at 0 K. Any lower form of its own formula is ignored. These energies put the crystal 22 meV per atom above its competing phases of other formulas, which is within the functional's error, so it is taken as level with them, which narrows the chemical potentials' range or fixes them.", "p-type limit: −0.10 eV, counted from the valence-band top into the gap, and so inside the band. Only with the Fermi level there would interstitial Mg (2+) cost nothing. In a gap this wide, the error in that edge leaves it open whether p-type doping is hindered. This is with chemical potentials, counted from the elements at 0 K, of −2.88 eV for Mg, −1.39 eV for Cd, −1.59 eV for Zn and −0.07 eV for Se, in equilibrium with solid CdSe from the Materials Project, solid MgSe from the Materials Project, solid ZnSe from the Materials Project and solid MgSe₂ from the Materials Project.", "In that growth, with the Fermi level at the valence-band top, the formation energies, in the order in which the donors would pin it, are 0.19 eV for interstitial Mg (2+), 0.26 eV for interstitial Zn (2+), 0.56 eV for Se on Mg (2+), 0.64 eV for interstitial Cd (2+), 0.77 eV for Se on Cd (2+), 0.85 eV for Se on Zn (2+), 1.06 eV for the Se vacancy (2+), 3.03 eV for Mg on Se (4+), 3.11 eV for Zn on Se (4+), 3.31 eV for Cd on Se (4+), 0.89 eV for Se on Mg (+, spin 1/2), 2.89 eV for Cd on Se (3+, spin 1/2), 1.02 eV for Se on Cd (+, spin 1/2), 1.07 eV for Se on Zn (+, spin 1/2), 3.28 eV for Zn on Se (3+, spin 1/2), 3.45 eV for Mg on Se (3+, spin 1/2), 2.49 eV for Cd on Se (2+), 3.21 eV for Zn on Se (2+), 3.55 eV for Mg on Se (2+), 2.53 eV for interstitial Cd (+, spin 1/2), 3.94 eV for Cd on Se (+, spin 1/2), 4.44 eV for Zn on Se (+, spin 1/2) and 5.24 eV for Mg on Se (+, spin 1/2). Where a defect costs more at a greater charge, by these energies it never takes that charge with the Fermi level in the gap. Interstitial Mg (2+) has 4 Se at 2.49 Å.", "n-type limit: −0.21 eV, counted from the conduction-band bottom into the gap, and so inside the band. Only with the Fermi level there would the Mg vacancy (2−) cost nothing. In a gap this wide, the error in that edge leaves it open whether n-type doping is hindered. This is with chemical potentials, counted from the elements at 0 K, of −1.49 eV for Mg, 0.00 eV for Cd, −0.20 eV for Zn and −1.45 eV for Se, in equilibrium with elemental Cd, solid CdSe from the Materials Project, solid MgSe from the Materials Project and solid ZnSe from the Materials Project.", "In that growth, with the Fermi level at the conduction-band bottom, the formation energies, in the order in which the acceptors would pin it, are 0.43 eV for the Mg vacancy (2−), 0.53 eV for the Zn vacancy (2−), 0.61 eV for the Cd vacancy (2−), 2.30 eV for the Se vacancy (2−), 4.56 eV for Se on Mg (3−, spin 1/2), 4.84 eV for Cd on Se (3−, spin 1/2), 3.24 eV for interstitial Se (2−), 6.51 eV for Cd on Se (4−), 6.55 eV for Zn on Se (4−), 5.13 eV for Zn on Se (3−, spin 1/2), 3.42 eV for Zn on Se (2−), 3.44 eV for Se on Mg (2−), 3.58 eV for Cd on Se (2−), 8.24 eV for Mg on Se (4−), 2.08 eV for the Mg vacancy (−, spin 1/2), 6.35 eV for Mg on Se (3−, spin 1/2), 2.25 eV for the Se vacancy (−, spin 1/2), 2.29 eV for the Zn vacancy (−, spin 1/2), 2.33 eV for the Cd vacancy (−, spin 1/2), 4.70 eV for Mg on Se (2−), 2.91 eV for Cd on Se (−, spin 1/2), 2.96 eV for Zn on Se (−, spin 1/2), 3.26 eV for interstitial Se (−, spin 1/2), 4.04 eV for Se on Mg (−, spin 1/2) and 4.34 eV for Mg on Se (−, spin 1/2). Where a defect costs more at a greater charge, by these energies it never takes that charge with the Fermi level in the gap. For Se on Mg (4−) there is only a rough estimate from PBEsol, by which it would pin the Fermi level later. Around the Mg vacancy (2−), its 4 nearest Se (at first 2.55 Å away) move about 0.2 Å inwards.", "HSE06 often falls short in a gap this wide. DD-RSH-CAM, a hybrid whose exact exchange follows the crystal's screening in r²SCAN, puts the band edges 3.1 eV apart, by our DFT code and without spin–orbit coupling. With its edges in place of HSE06's, the same defects would give a p-type limit of 0.23 eV and an n-type limit of 0.11 eV. In our tests on four oxides and nitrides, published n-type limits lay within about 0.2 eV of DD-RSH-CAM's, and three p-type ones between the two hybrids'.", "Se on Mg (4+), Se on Mg (3+), Se on Cd (4+), Se on Cd (3+), Se on Zn (4+) and Se on Zn (3+) are left out, since each doesn't hold that charge here, and takes electrons from the valence band or from distant atoms. Whether a defect holds a charge was tested only in PBEsol or r²SCAN, so a state that is left out might be held with the Fermi level between r²SCAN's band edge and HSE06's. The p-type limit lies beyond r²SCAN's own band edge, so such a state could pin the Fermi level sooner. A hole or an electron in a wide orbital that is made of a band's own states is taken to move with that band's edge from r²SCAN to HSE06. The formation energies above include that change, which is 0.32 eV for the Mg vacancy (−, spin 1/2), 0.32 eV for the Cd vacancy (−, spin 1/2), 0.32 eV for the Zn vacancy (−, spin 1/2), 0.43 eV for Mg on Se (4−), 0.21 eV for Mg on Se (3−, spin 1/2) and 0.21 eV for Zn on Se (3−, spin 1/2)."]}, "run_times": {"this_property": ["Our DFT code, r²SCAN single point, 2 runs (8 atoms): 9 s (75 k-points) and 13 s (200 k-points) on 4 vCPUs (AMD EPYC).", "Our DFT code, r²SCAN single point with band energies, 2 runs (8 atoms, 75 k-points): 9 s (bands at 3 k-points) and 21 s (bands at 49 k-points) on 4 vCPUs (AMD EPYC).", "Our DFT code, HSE06 single point with band energies (8 atoms, 75 k-points, bands at 1 k-point): 51 s on 16 vCPUs (AMD EPYC).", "Our DFT code, r²SCAN single point with band energies (8 atoms, 5×5×5 k-mesh, bands at 4 k-points): 11 s on 4 vCPUs (AMD EPYC).", "Our DFT code, r²SCAN DFPT Γ-point phonons, permittivity and Born charges with their ground state (8 atoms, 75 k-points, 6×6×6 k-mesh for the density and further k-points of its own for the field's response): 40 s on 16 vCPUs (AMD EPYC).", "pydefect, finite-size charge corrections, 126 runs: 1 to 4 s each on 4 vCPUs (AMD EPYC), summing to 5.0 min.", "Our DFT code, r²SCAN DFPT permittivity and Born charges with their ground state (8 atoms, 75 k-points, further k-points of its own for the field's response): 64 s on 4 vCPUs (AMD EPYC).", "Our DFT code, RPA@r²SCAN dielectric matrix at one q-point with its ground state (8 atoms, 4 k-points, 825 empty bands, 150 eV screening cutoff): 9 s on 16 vCPUs (AMD EPYC).", "Our DFT code, DD-RSH-CAM single point (8 atoms, 75 k-points): 37 s on 16 vCPUs (AMD EPYC).", "Our DFT code, DD-RSH-CAM's screened stand-in single point with band energies (8 atoms, 75 k-points, bands at 1 k-point): 46 s on 16 vCPUs (AMD EPYC).", "Its runs, timed or not, include those on the perfect crystal, and any on an element, but not those behind its hull of competing phases."]}}